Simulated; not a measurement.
{"formula": "Li4MnFe3O8", "space_group": "C2/m", "property": "magnetic ordering temperature, exchange couplings and magnons", "method": {"name": "r²SCAN+U (U = 1.7 eV on Mn and 2.5 eV on Fe) fit to collinear orders' energies, with a classical Monte Carlo", "program": "The DFT code and UppASD 6.0.2", "known_error": "On oxides and fluorides with a U it was mostly too low, and came within a quarter of the measured ordering temperature for 7 of 9 in our first test but only 1 of 11 in a second, where it gave 0.1 to 2 times the measured one, and it was far too high for a ferromagnetic iodide."}, "notes": ["The couplings are from the energies of collinear orders, with the relaxed crystal held. 25 runs were made, in cells of up to 32 atoms. The k-meshes have 32 to 64 points.", "The magnons are from linear spin-wave theory without anisotropy.", "The Curie–Weiss temperature is much rougher than an ordering temperature, and can have the wrong sign where couplings compete.", "A coupling's neighbours are the number of such pairs that an atom of its first site has, on average.", "With a U the couplings and magnons may still be too strong. Classical spins order too low, which can hide that in the temperature.", "An element's sites are numbered as they come in the structure.", "The remaining notes are on the crystal's structure and ground state.", "In our tests on oxides, the gap in r²SCAN with a U missed measured ones by 0.5 eV on average, and was about as often too wide as too narrow.", "r²SCAN+U can choose the wrong magnetic order, or give one to a crystal that really has none."], "caution": "Some of these results are doubtful; see the notes after them.", "structure": {"cell": {"a": 10.353, "b": 5.839, "c": 5.858, "beta": 124.31}, "sites": [["Li", "2a", 0, 0, 0], ["Li", "2b", 0, 0.5, 0], ["Li", "4f", 0.25, 0.25, 0.5], ["Mn", "2c", 0, 0, 0.5], ["Fe", "2d", 0, 0.5, 0.5], ["Fe", "4e", 0.25, 0.25, 0], ["O", "4i", 0.2577, 0, 0.7735], ["O", "4i", 0.2603, 0, 0.2517], ["O", "8j", 0.0078, 0.2401, 0.7386]], "relaxed_in": "r²SCAN+U (U = 1.7 eV on Mn and 2.5 eV on Fe)", "starting_structure": "a calculated one from the Materials Project"}, "values": {"neel_temperature_K": 84, "mean_field_temperature_K": 182, "curie_weiss_temperature_K": -23, "model_keeps_the_order": true, "magnon_bandwidth_meV": 34, "fastest_magnon_speed_km_per_s": 1.3, "slowest_magnon_speed_km_per_s": 0.54, "mean_spins_with_what_they_induce_μB": {"Mn": 4.0, "Fe1": 5.0, "Fe2": 5.0}, "chief_couplings": [{"pair": "Mn–Fe1", "distance_Å": 2.92, "neighbours": 2, "spins": "opposed", "J_meV": -18.4}, {"pair": "Fe2–Fe2", "distance_Å": 2.92, "neighbours": 2, "spins": "parallel", "J_meV": 7.6}, {"pair": "Fe2–Fe2", "distance_Å": 5.19, "neighbours": 2, "spins": "parallel", "J_meV": -0.8}, {"pair": "Fe2–Fe2", "distance_Å": 5.84, "neighbours": 2, "spins": "parallel", "J_meV": -3.5}, {"pair": "Mn–Fe2", "distance_Å": 2.98, "neighbours": 4, "spins": "opposed", "J_meV": -0.9}, {"pair": "Fe1–Fe2", "distance_Å": 2.98, "neighbours": 4, "spins": "parallel", "J_meV": 4.4}, {"pair": "Mn–Mn", "distance_Å": 5.84, "neighbours": 2, "spins": "parallel", "J_meV": 5.1}, {"pair": "Mn–Mn", "distance_Å": 5.86, "neighbours": 2, "spins": "opposed", "J_meV": -4.2}, {"pair": "Fe1–Fe1", "distance_Å": 5.84, "neighbours": 2, "spins": "parallel", "J_meV": -3.4}]}, "ground_state": {"method": "r²SCAN+U", "program": "dft", "energy_above_hull_meV_per_atom": 33, "magnetic_order": "antiferromagnetic"}, "notes_on_the_results": {"notes": ["Some of its fitted couplings may be false, so none of these values can be relied on.", "They are fitted to E = −Σ J e·e over pairs of unit vectors, so a positive J favours parallel spins. There are 16 couplings, out to 5.9 Å, which take in those of longer bonds. Of the couplings, 7 are too small to tell from none, and taken as none. The fit has no separate term for 2 bonds within that reach, the shortest at 5.86 Å, so their couplings are either missing or taken in by others. The fit misses the energies by 0.57 meV per spin, where those energies span 33 meV per spin. With only 7 of the couplings it misses by 1.3, so the others may be standing in for something else, and the results are rough.", "All of one atom's couplings add up to: Mn +58.8, Fe1 +47.6, Fe2 +17.3 meV. In such a sum each counts as positive where it favours this order. In the model, parallel spins lie 22 meV per spin above this order, with the structure held.", "In the model this order is stable against every small turn, so no spiral, canting or other order lies lower.", "The fit has strong couplings of opposite signs at about 5.8 Å. They may stand in for a longer bond that it lacks, in which case its ordering temperature and magnons may be far off.", "With the same couplings, quantum spins that all had one S would have mean-field and Curie–Weiss temperatures (S + 1)/S times as large as these classical ones. But the model's moments differ in size, and if the real spins do too, no such factor holds."]}, "run_times": {"this_property": ["r²SCAN+U single point, 19 runs (32 atoms, spin-polarised): from 8 s (32 k-points) to 33 s (36 k-points) on 16 vCPUs, summing to 6.5 min.", "r²SCAN+U single point, 6 runs (16 atoms, 4×4×4 k-mesh, spin-polarised): 17 to 28 s each on 4 vCPUs (Intel Xeon), summing to 2.2 min.", "UppASD, classical Heisenberg Monte Carlo temperature scan with the model's ground state and spin waves (8 spins and 38 couplings per cell, supercells of some thousands of spins): 18 s on 16 vCPUs (Intel Xeon).", "Together these used 2.0 vCPU-hours."]}}